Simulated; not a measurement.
{"formula": "Rb4CaCl6", "space_group": "R-3c", "property": "spin–orbit splittings at the band edges", "method": {"name": "r²SCAN with spin–orbit coupling", "program": "dft", "known_error": "In our tests on 11 semiconductors with no atom heavier than tellurium, r²SCAN's split-off energies were typically 5% under the measured ones (in Carrier and Wei, arXiv:cond-mat/0403409), while its gaps are usually too narrow, and its spin splittings have had only one test against measurement (Sakano et al., arXiv:1205.3005)."}, "notes": ["The bands, and so the gap, were made self-consistent with spin–orbit coupling, with no atom moved.", "The crystal has an inversion, which with time reversal keeps every level twofold, so no band's spins are split.", "The remaining notes are on the crystal's structure and ground state.", "The gap of a halide in r²SCAN+rVV10 is typically 25 to 35% too narrow, by our tests."], "values": {"r²SCAN_gap_without_the_coupling_eV": 5.8, "r²SCAN_gap_with_the_coupling_eV": 5.76, "valence_top_at": "Γ", "conduction_bottom_at": "Γ", "valence_spin_splitting_meV": 0, "valence_spin_splitting_coefficient_α_eV_Å": 0, "conduction_spin_splitting_meV": 0, "conduction_spin_splitting_coefficient_α_eV_Å": 0}, "structure": {"cell": {"a": 12.448, "c": 15.629}, "sites": [["Rb", "6a", 0, 0, 0.25], ["Rb", "18e", 0.3725, 0, 0.25], ["Ca", "6b", 0, 0, 0], ["Cl", "36f", 0.0284, 0.1908, 0.3987]], "relaxed_in": "r²SCAN+rVV10", "starting_structure": "a calculated one from the Alexandria database"}, "ground_state": {"method": "r²SCAN+rVV10", "program": "dft", "energy_above_hull_meV_per_atom": 0, "magnetic_order": "none"}, "notes_on_the_results": {"notes": ["Without the coupling, neither edge is a threefold level that lies clear of the other bands, so no split-off energy is given."]}, "run_times": {"this_property": ["r²SCAN single point, 2 runs (22 atoms): 10 s (3×3×3 k-mesh) and 23 s (54 k-points) on 4 vCPUs (Intel Xeon).", "r²SCAN single point with band energies, 2 runs (22 atoms, 3×3×3 k-mesh): 9 s (bands at 27 k-points) and 11 s (bands at 14 k-points) on 16 vCPUs (Intel Xeon).", "r²SCAN+SOC single point with band energies (22 atoms, 3×3×3 k-mesh, with a search for the band edges over many further k-points): 21 s on 16 vCPUs (Intel Xeon).", "Together these used 13 vCPU-minutes."]}}